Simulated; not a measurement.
{"formula": "RuPdPt2", "space_group": "P4/mmm", "property": "electric field gradients and quadrupole couplings", "method": {"name": "r²SCAN", "program": "our DFT code", "known_error": "These runs use's own PAW data, which differ from the ground state's."}, "notes": ["The gradients are for atoms at rest. Vzz is the tensor's principal value of largest size. A coupling is the size of eQVzz/h, for the isotope's tabulated quadrupole moment Q (Stone, IAEA, INDC(NDS)-0833, 2021).", "Spin–orbit coupling is left out, which can move the gradients at and beside Pt. In our tests it moved some heavy elements' by next to nothing, and Bi's in Bi₂Se₃ by over half.", "We haven't compared a gradient at Pt with measurement, so the known error doesn't cover it."], "caution": "Some of these results are doubtful; see the notes after them.", "structure": {"cell": {"a": 2.744, "c": 7.816}, "sites": [["Ru", "1a", 0, 0, 0], ["Pd", "1b", 0, 0, 0.5], ["Pt", "2h", 0.5, 0.5, 0.2383]], "relaxed_in": "r²SCAN", "starting_structure": "a calculated one from the Alexandria database"}, "values": {"sites": {"Ru": {"Vzz_1e21_V_per_m2": -1.27, "asymmetry": 0.0, "isotope": "101Ru", "quadrupole_coupling_size_MHz": 14.1, "highest_NQR_line_MHz": 4.24}, "Pd": {"Vzz_1e21_V_per_m2": 1.71, "asymmetry": 0.0, "isotope": "105Pd", "quadrupole_coupling_size_MHz": 27.3, "highest_NQR_line_MHz": 8.19}, "Pt": {"Vzz_1e21_V_per_m2": 0.29, "asymmetry": 0.0, "Vzz_axis": "along c"}}}, "ground_state": {"method": "r²SCAN", "program": "our DFT code", "energy_above_hull_meV_per_atom": 8, "magnetic_order": "none"}, "notes_on_the_results": {"notes": ["At Pt, a coarser mesh of k-points changes the gradient by 18%.", "By Löwdin's projections in our DFT code, Pt's d orbitals hold 8.87 electrons, and dxy + dx²−y² − (dxz + dyz)/2 − dz² is −0.02, with z along the axis of Vzz. These counts move charge from anions to cations, so they compare only between sites with like neighbours, and to about 0.03 electron. A positive imbalance makes Vzz more positive, but uneven p orbitals, which aren't counted, often outweigh it.", "The gradient at Pd and Pt is what is left of large parts that cancel. In our repeats of gradients over 0.3 × 10²¹ V/m² that passed our other checks, our DFT code's and VASP's sizes differed by over a quarter at 3 of 36 sites of Pd.", "At Ru and Pd, a coarser mesh of k-points may change the gradient by up to a quarter, or by 0.04 × 10²¹ V/m² where it is small."]}, "run_times": {"this_property": ["Our DFT code, r²SCAN single point with electric field gradients (4 atoms, 16,820 k-points): 1.7 min on 4 vCPUs (Intel Xeon).", "Our DFT code, r²SCAN single point with electric field gradients on a coarser k-mesh as a check (4 atoms, 6,776 k-points): 69 s on 4 vCPUs (Intel Xeon).", "Our DFT code, r²SCAN single point (4 atoms, 3,468 k-points): 22 s on 4 vCPUs (AMD EPYC).", "Together these used 13 vCPU-minutes."]}}